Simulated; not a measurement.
{"formula": "U2AsON", "space_group": "P3m1", "property": "band gap", "method": {"name": "HSE06, without phonons or spin–orbit coupling", "program": "dft", "known_error": "We have no test on such magnets, and in our tests on four magnetic dioxides of actinides HSE06 missed the measured gap by 0.3 eV on average."}, "notes": ["The least direct gap is taken within one spin.", "HSE06's band edges were sought on its k-mesh, at points where the ground state's bands lie at or near their edges, and where its own levels pointed to a narrower gap. So a place that symmetry doesn't fix is usually taken from those bands, and is only rough.", "HSE06 with spin–orbit coupling isn't set up here for magnets.", "Spin–orbit coupling, which is left out, splits a partly filled f shell, and may change this gap markedly.", "Coordinates of k are in the reciprocal axes of the conventional cell.", "The remaining notes are on the crystal's structure and ground state.", "A partly filled 5f shell has several states in r²SCAN, and a calculation can end in one that is up to 0.1 eV per atom above the lowest, with another gap and another ranking of the magnetic orders. In our tests, r²SCAN's volumes for metals with moments on uranium ran from 4% too small to 7% too large.", "DFT can miss strong correlation in the 5f bands of uranium, so the real states at the Fermi level may be quite different.", "r²SCAN can give a metal moments that are too large, or that the real one lacks, and can choose the wrong order."], "caution": "The crystal's structure or ground state is in some doubt; see the notes after the results.", "values": {"band_gap_eV": 0.59, "gap_type": "indirect", "valence_top_at": "A", "conduction_bottom_at": "near k = (0.32, 0.34, 0.1)", "least_direct_gap_eV": 1.34, "least_direct_gap_at": "M", "band_gap_with_spin_orbit_eV": null}, "structure": {"cell": {"a": 3.893, "c": 6.777}, "sites": [["U", "1a", 0, 0, 0], ["U", "1b", "1/3", "2/3", 0.4297], ["As", "1c", "2/3", "1/3", 0.7131], ["O", "1a", 0, 0, 0.3455], ["N", "1b", "1/3", "2/3", 0.0969]], "relaxed_in": "r²SCAN", "starting_structure": "a guess, made by putting other elements into another crystal's structure, and relaxing or resizing it with learned potentials"}, "ground_state": {"method": "r²SCAN", "program": "dft", "energy_above_hull_meV_per_atom": 7, "band_gap_eV": 0.0, "band_gap_with_spin_orbit_eV": 0.0, "magnetic_order": "ferromagnetic"}, "notes_on_the_results": {"notes": ["Both edges belong to the majority spin.", "The structure was relaxed as a metal's, since r²SCAN leaves it no gap.", "The remaining notes are on the crystal's structure and ground state.", "The ground state's moments on uranium are the spins alone, without the orbital moments that spin–orbit coupling brings. The real moments on uranium, and their order, may be quite different, and in many such metals they vanish.", "A distortion to a lower symmetry strains the crystal by up to 0.5% and shifts atoms by up to 0.03 Å, which is averaged out in the structure that is given."]}, "run_times": {"this_property": ["HSE06 single point with band energies, 2 runs (5 atoms, 192 k-points, bands at 13 k-points, spin-polarised): 10 to 18 min each on 16 vCPUs (Intel Xeon).", "PBEsol+U single point, 2 runs (5 atoms, 30 k-points, spin-polarised): 10 to 42 s each on 4 vCPUs (Intel Xeon).", "PBEsol+U search for the lowest filling of the orbitals (5 atoms, 30 k-points, spin-polarised, light settings): 2.3 min on 4 vCPUs (Intel Xeon).", "Together these used 7.7 vCPU-hours."]}}